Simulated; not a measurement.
{"formula": "Mo8P5", "space_group": "Pm", "property": "orbital make-up of the electronic states", "method": {"name": "r²SCAN, with Löwdin's projections of the states", "program": "our DFT code", "known_error": "In our tests on 61 crystals, our DFT code and VASP agreed within 0.05 eV on a centre and 1 point on a share nine times in ten, but another choice of orbitals often changes a share by 10 to 60% of itself, and typically moves a centre by 0.1 eV, or by 0.3 for an early metal's d and 0.7 for a metal's p."}, "notes": ["Our DFT code projects the states on free atoms' orbitals, made orthogonal by Löwdin's method, and our own script averages over energy, so counts and shares are approximate.", "A shell's centre is the mean energy of the middle 80% of its filled states, over all its element's atoms, and its marks are the means around their 10% and 90% points. Its count includes its share of the bonds, so a formally empty shell has one too.", "Energies are from the Fermi level, and states are counted down to −17 eV. A shell may have gaps between its marks, so its centre is a mean and needn't be a level. Weight in a distant band can pull a mark far out, and the centre too.", "Densities of states are of both spins, and are converged to about 5%, except beside narrow peaks and in dips. Those at the Fermi level are averaged over about 0.1 eV, so beside a steep edge they take in its tail.", "The rest of the states lies in shells that aren't named, such as most elements' outer s, or in no orbital, as between the atoms. Most metals' empty p shells aren't projected on, so their neighbours' counts and shares take in part of that weight."], "structure": {"cell": {"a": 6.537, "b": 3.204, "c": 9.412, "beta": 109.51}, "sites": [["Mo", "1a", 0, 0, 0], ["Mo", "1a", 0.008, 0, 0.3215], ["Mo", "1a", 0.2142, 0, 0.7545], ["Mo", "1a", 0.4451, 0, 0.5316], ["Mo", "1a", 0.568, 0, 0.0589], ["Mo", "1b", 0.3394, 0.5, 0.2499], ["Mo", "1b", 0.6071, 0.5, 0.8029], ["Mo", "1b", 0.8177, 0.5, 0.5324], ["P", "1a", 0.6337, 0, 0.3262], ["P", "1a", 0.8337, 0, 0.733], ["P", "1b", 0.187, 0.5, 0.5397], ["P", "1b", 0.2727, 0.5, 0.9595], ["P", "1b", 0.8628, 0.5, 0.127]], "relaxed_in": "r²SCAN", "starting_structure": "a measured one from the Crystallography Open Database"}, "values": {"filled_shells": {"Mo 4d": {"electrons_per_atom": 5.4, "centre_eV": -3.03, "lower_mark_eV": -7.1, "upper_mark_eV": -0.6}, "P 3p": {"electrons_per_atom": 3.3, "centre_eV": -5.27, "lower_mark_eV": -7.0, "upper_mark_eV": -2.8}}, "states_at_the_fermi_level_per_eV_per_atom": 0.54, "mean_states_per_eV_per_atom_in_ranges_from_the_fermi_level": {"−1.5 to 0 eV": 0.63, "−0.3 to 0 eV": 0.61, "0 to 0.3 eV": 0.41, "0 to 1.5 eV": 0.66}, "shares_at_the_fermi_level_percent": {"Mo 4d": 89, "P 3p": 5, "the rest": 6}, "states_at_the_fermi_level_per_eV_per_atom_of_its_element": {"Mo 4d": 0.78, "P 3p": 0.068}}, "ground_state": {"method": "r²SCAN", "program": "our DFT code", "energy_above_hull_meV_per_atom": 31, "magnetic_order": "none"}, "notes_on_the_results": {"notes": ["Within 1.5 eV of the Fermi level the density of states, per eV and atom and averaged over about 0.1 eV, is highest (0.96) at +1.25 eV. Within 1.5 eV of the Fermi level it is lowest (0.40) at +0.15 eV."]}, "run_times": {"this_property": ["Our DFT code, r²SCAN single point with density of states (13 atoms, 264 k-points, 1,760-point k-mesh for the density of states): 68 s on 16 vCPUs (AMD EPYC)."]}}